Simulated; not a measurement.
{"formula": "Nb3MoGa2C2", "space_group": "P3m1", "property": "orbital make-up of the electronic states", "method": {"name": "r²SCAN, with Löwdin's projections of the states", "program": "our DFT code", "known_error": "In our tests on 61 crystals, our DFT code and VASP agreed within 0.05 eV on a centre and 1 point on a share nine times in ten, but another choice of orbitals often changes a share by 10 to 60% of itself, and typically moves a centre by 0.1 eV, or by 0.3 for an early metal's d and 0.7 for a metal's p."}, "notes": ["Our DFT code projects the states on free atoms' orbitals, made orthogonal by Löwdin's method, and our own script averages over energy, so counts and shares are approximate.", "A shell's centre is the mean energy of the middle 80% of its filled states, over all its element's atoms, and its marks are the means around their 10% and 90% points. Its count includes its share of the bonds, so a formally empty shell has one too.", "Energies are from the Fermi level, and states are counted down to −17 eV. A shell may have gaps between its marks, so its centre is a mean and needn't be a level. Weight in a distant band can pull a mark far out, and the centre too.", "Densities of states are of both spins, and are converged to about 5%, except beside narrow peaks and in dips. Those at the Fermi level are averaged over about 0.1 eV, so beside a steep edge they take in its tail.", "The rest of the states lies in shells that aren't named, such as most elements' outer s, or in no orbital, as between the atoms. Most metals' empty p shells aren't projected on, so their neighbours' counts and shares take in part of that weight."], "structure": {"cell": {"a": 3.13, "c": 13.32}, "sites": [["Nb", "1a", 0, 0, 0], ["Nb", "1a", 0, 0, 0.3244], ["Nb", "1b", "1/3", "2/3", 0.5082], ["Mo", "1b", "1/3", "2/3", 0.8242], ["Ga", "1a", 0, 0, 0.67], ["Ga", "1b", "1/3", "2/3", 0.1624], ["C", "1c", "2/3", "1/3", 0.4162], ["C", "1c", "2/3", "1/3", 0.9075]], "relaxed_in": "r²SCAN", "starting_structure": "a calculated one from the Open Quantum Materials Database"}, "values": {"filled_shells": {"Nb 4d": {"electrons_per_atom": 4.1, "centre_eV": -3.35, "lower_mark_eV": null, "upper_mark_eV": -0.7}, "Mo 4d": {"electrons_per_atom": 5.1, "centre_eV": -3.47, "lower_mark_eV": -7.7, "upper_mark_eV": -0.7}, "Ga 4s": {"electrons_per_atom": 1.1, "centre_eV": -6.66, "lower_mark_eV": -9.0, "upper_mark_eV": -3.7}, "Ga 4p": {"electrons_per_atom": 2.1, "centre_eV": -3.17, "lower_mark_eV": -7.5, "upper_mark_eV": -1.3}, "C 2p": {"electrons_per_atom": 3.1, "centre_eV": -5.05, "lower_mark_eV": -6.4, "upper_mark_eV": -3.4}}, "states_at_the_fermi_level_per_eV_per_atom": 0.4, "mean_states_per_eV_per_atom_in_ranges_from_the_fermi_level": {"−1.5 to 0 eV": 0.35, "−0.3 to 0 eV": 0.39, "0 to 0.3 eV": 0.49, "0 to 1.5 eV": 0.57}, "shares_at_the_fermi_level_percent": {"Nb 4d": 59, "Mo 4d": 25, "Ga 4p": 8, "C 2p": 4, "Ga 4s": 1, "the rest": 2}, "states_at_the_fermi_level_per_eV_per_atom_of_its_element": {"Nb 4d": 0.64, "Mo 4d": 0.8, "Ga 4s": 0.022, "Ga 4p": 0.13, "C 2p": 0.071}}, "ground_state": {"method": "r²SCAN", "program": "our DFT code", "energy_above_hull_meV_per_atom": 40, "magnetic_order": "none"}, "notes_on_the_results": {"notes": ["Part of Nb 4d lies far down, among the s bands, which pull its lower mark down to −7.9 eV, so that isn't given as a value.", "Within 1.5 eV of the Fermi level the density of states, per eV and atom and averaged over about 0.1 eV, is highest (0.72) at the upper end of that range. Within 1.5 eV of the Fermi level it is lowest (0.30) at −0.95 eV."]}, "run_times": {"this_property": ["Our DFT code, r²SCAN single point with density of states (8 atoms, 507 k-points, 2,880-point k-mesh for the density of states): 17 s on 16 vCPUs (AMD EPYC)."]}}